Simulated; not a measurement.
{"property": "formation energy and charge levels of a defect in a 2D semiconductor or insulator", "host": "monolayer phosphorene (black phosphorus)", "formula": "P", "defect": "N on a site of P beside N on a site of P across the layer", "symbol": "N_P–N_P(across)", "series": ["Atoms on a site of P, beside another of the same across the layer, in monolayer phosphorene, with what is put in changing", "Monolayers with N on the site of an atom beside N on the site of an atom across the layer, with the host changing"], "method": "Plane-wave PAW DFT in our DFT code, on a free-standing monolayer that repeats only in its plane, with no symmetry and no vibrations. r²SCAN+rVV10 made 90 rough relaxations in a cell of 48 sites at one k-point, from different sites, remade bonds, random moves and net spins, and from the lowest neutral shapes among 120 relaxations in a learned potential. The search had no starts from the learned potential PET-MAD. In 3,051 other cases its starts gave a neutral form over 0.1 eV (4% of a typical gap) below the other first starts' in 1.0%, and such a form of another defect in 2.4%. That test covered only neutral states. r²SCAN+rVV10 relaxed the lowest few at each charge in the main cell of 144 sites at Γ, and HSE06, which has no dispersion here, relaxed the lowest few of those, and each charge's shape at the next. r²SCAN+rVV10 also tried HSE06's lowest. rev-vdW-DF2 relaxed only r²SCAN+rVV10's lowest, or failing that HSE06's. Each of these three functionals has its own lattice, which is held. Forces were brought under 0.025 eV/Å. The charges from −2 to +2 were tried. The screened hybrid is a single point on HSE06's structure. It is r²SCAN with a share of exact exchange that follows the sheet's calculated screening, from 7% at short range to 100% at long range. Spin–orbit coupling is only in the values that name it, which are single points with any moment along the normal. Each listed charge's lowest state in the main cell was tested by our DFT code's search for lower electronic states. A charged cell is corrected to a lone defect by our own form of the dielectric-slab correction (after Komsa and others, Phys. Rev. X 4, 031044), with r²SCAN+rVV10's static polarisabilities and the far atoms' potentials.", "lab_check_and_known_error": "This kind missed its lab check for levels, sites and ionisation energies, and passed it for the type of doping. The levels were measured by tunnelling in Mo and W dichalcogenides on substrates, while these sheets are free, and are themselves uncertain by 0.1 to 0.35 eV. With spin–orbit shifts added, HSE06's one-electron levels missed 21 measured depths by 0.30 eV on average (14% of the gap, against a mark of 10%), mostly by being shallower, and ordered 87% of clearly different pairs rightly. Its charge transition levels missed 12 by 0.29 eV (15%), the screened hybrid's by 0.27 (14%), and both ordered only 55% rightly. HSE06 had the measured type of doping in 24 of 26 cases, and the site, shape or spin in 10 of 14, some of them measured on thicker crystals, and two hosts' ionisation energies missed by 3% on average. Before doubtful measurements were set aside those were 25 of 29, 10 of 15 and, for three hosts, 6%. No formation energy was checked against a measurement. In r²SCAN+rVV10, and mostly in Mo and W dichalcogenides, a cell about twice as large moved formation energies and levels by 0.02 eV on average (under 1% of the mean energy or gap), though a shallow carrier's can move by 0.2. In that functional VASP repeated 49 formation energies to 0.02 eV on average (0.7% of their mean size), and 99 levels to under 0.01 eV (0.3% of the gap). In 59 cases from across this kind, a search with three times the starts found an HSE06 state that was over 0.1 eV lower (4% of a typical gap) at 10 of 195 charges, by up to 0.85 eV, though at none in a Mo or W dichalcogenide.", "definitions": "A defect counts as named while its guests stay near their sites and no other atom leaves its own by most of a bond. Other defects of the same atoms, such as swaps, weren't searched in full. Charge transition levels are thermodynamic, between the lowest shapes and spins found at each charge, and include the weakly screened energy of charging a sheet in vacuum. Of the band gaps, only the screened hybrid's and G₀W₀'s have that energy too, so a level just beyond another method's edge (a negative depth) can be inside a free sheet's gap. The screened hybrid's depths can be a few tenths of an eV too large, as its gap is mostly wider than G₀W₀'s and lacks spin–orbit coupling. A substrate or a dielectric would narrow the gap, and make donors and acceptors shallower. A carrier spreads over the cell if its mean weight on the outer half of the atoms is over 60% of that on all. A charge that is only such a carrier isn't counted, and a method that doesn't hold a charge has no value for its levels. A defect that is positive at mid-gap acts as a donor, and one that is negative as an acceptor, while a neutral one may still be a deep trap. There two charges are given where a level lies within 0.1 eV, and a neutral defect's spread carrier counts as given up. The screening length is 2π times the in-plane polarisability. One-electron levels are Kohn–Sham eigenvalues above that method's valence band, aligned by the far atoms with no charge correction. They're among the ten bands on either side of the last filled one, less those that spread over the cell. Without spin or spin–orbit coupling each holds two electrons. HSE06's solid reservoirs have r²SCAN+rVV10's cells, which are scaled to its own minimum unless they hold layers, chains or molecules. In a limit that is rich in one of the host's elements, the monolayer sets the other's, and no further compound is considered. A method in which the monolayer is unstable against its elements has no such limits. Heights count from the bent sheet, and nearest atoms are in Å from the defect's middle, with z along the normal. Moments are Hirshfeld's. A small v is a vacancy.", "notes": ["N_P–N_P(across)(+1) bends or strains the whole cell, so its energy depends on the cell's size.", "N_P–N_P(across)(0) ended with other moments in r²SCAN+rVV10 with spin–orbit coupling than it started with.", "In HSE06 the level to the charge +2 lies well inside the valence band, and isn't listed."], "host_values": {"lattice_constants_Å": {"HSE06": [3.284, 4.583], "r²SCAN+rVV10": [3.288, 4.587], "rev-vdW-DF2": [3.309, 4.541]}, "bonds_in_HSE06_Å": {"P–P": [2.2, 2.23]}, "band_gap_eV": {"HSE06": 1.6, "screened hybrid": 2.15, "r²SCAN+rVV10": 1.03, "rev-vdW-DF2": 0.78, "r²SCAN+rVV10 with spin–orbit coupling": 1.03, "G₀W₀ from r²SCAN, on HSE06's structure": 2.18}, "valence_band_from_the_vacuum_eV": {"HSE06": -5.46, "screened hybrid": -5.76, "r²SCAN+rVV10": -5.2, "rev-vdW-DF2": -5.16, "r²SCAN+rVV10 with spin–orbit coupling": -5.2}, "static_screening_length_in_r²SCAN+rVV10_Å": 32.4}, "formation_energy_when_neutral_eV": {"caution": "Some of these results are doubtful; see the notes after them.", "from N₂ gas and black P": {"HSE06": 2.45, "r²SCAN+rVV10": 1.82, "rev-vdW-DF2": 1.76}, "with P from the monolayer itself": {"HSE06": 2.47, "r²SCAN+rVV10": 2.0, "rev-vdW-DF2": 1.97}, "notes_on_the_results": {"caution": ["The defect overlaps its images, so this value depends on the cell's size. In r²SCAN+rVV10 it moves by +0.15 eV from Γ to the zone's boundary."]}}, "energy_to_part_it_into_its_two_neutral_defects_eV": {"HSE06": -0.76, "r²SCAN+rVV10": -0.48, "rev-vdW-DF2": -0.56}, "charge_with_the_Fermi_level_at_mid_gap": {"HSE06": "0", "screened hybrid": "0", "r²SCAN+rVV10": "0", "rev-vdW-DF2": "0"}, "charges_stable_within_the_gap": {"HSE06": [0, -1], "screened hybrid": [1, 0, -1]}, "charge_transition_levels": [{"transition": "(+1/0)", "caution": "Some of these results are doubtful; see the notes after them.", "from_the_vacuum_eV": {"HSE06": -5.51, "screened hybrid": -5.5, "r²SCAN+rVV10": -5.31, "rev-vdW-DF2": -5.22, "r²SCAN+rVV10 with spin–orbit coupling": -5.36}, "above_the_valence_band_eV": {"HSE06": -0.05, "screened hybrid": 0.26, "r²SCAN+rVV10": -0.11, "rev-vdW-DF2": -0.07, "r²SCAN+rVV10 with spin–orbit coupling": -0.17}, "below_the_conduction_band_eV": {"HSE06": 1.65, "screened hybrid": 1.89, "r²SCAN+rVV10": 1.15, "rev-vdW-DF2": 0.85, "r²SCAN+rVV10 with spin–orbit coupling": 1.2}, "notes_on_the_results": {"caution": ["The defect overlaps its images, so this value depends on the cell's size. In r²SCAN+rVV10 it moves by -0.14 eV from Γ to the zone's boundary."]}}, {"transition": "(0/-1)", "from_the_vacuum_eV": {"HSE06": -4.31, "screened hybrid": -4.33, "r²SCAN+rVV10": -4.39, "rev-vdW-DF2": -4.51, "r²SCAN+rVV10 with spin–orbit coupling": -4.33}, "above_the_valence_band_eV": {"HSE06": 1.15, "screened hybrid": 1.43, "r²SCAN+rVV10": 0.81, "rev-vdW-DF2": 0.65, "r²SCAN+rVV10 with spin–orbit coupling": 0.86}, "below_the_conduction_band_eV": {"HSE06": 0.44, "screened hybrid": 0.72, "r²SCAN+rVV10": 0.23, "rev-vdW-DF2": 0.14, "r²SCAN+rVV10 with spin–orbit coupling": 0.17}}, {"transition": "(-1/-2)", "from_the_vacuum_eV": {"HSE06": -3.39, "screened hybrid": -3.41, "r²SCAN+rVV10": -3.4, "rev-vdW-DF2": -3.5, "r²SCAN+rVV10 with spin–orbit coupling": -3.4}, "above_the_valence_band_eV": {"HSE06": 2.07, "screened hybrid": 2.34, "r²SCAN+rVV10": 1.79, "rev-vdW-DF2": 1.65, "r²SCAN+rVV10 with spin–orbit coupling": 1.79}, "below_the_conduction_band_eV": {"HSE06": -0.47, "screened hybrid": -0.19, "r²SCAN+rVV10": -0.76, "rev-vdW-DF2": -0.87, "r²SCAN+rVV10 with spin–orbit coupling": -0.76}}], "agreement_of_the_methods": "HSE06, r²SCAN+rVV10 and rev-vdW-DF2 agree on the sign of the formation energy from the elements, and span 0.69 eV, or 28% of the largest. HSE06, screened hybrid, r²SCAN+rVV10 and rev-vdW-DF2 agree on its charge at mid-gap. From the vacuum, the 4 functionals' (+1/0) levels span 0.29 eV, or 18% of HSE06's gap. From the vacuum, the 4 functionals' (0/-1) levels span 0.20 eV, or 13% of HSE06's gap. From the vacuum, the 4 functionals' (-1/-2) levels span 0.11 eV, or 7% of HSE06's gap.", "states": [{"charge": 1, "method": "HSE06", "net_spin_μB": 1, "structure": "One N lies 1.04 Å sideways from a site of P, with 2 P at 1.62 Å. One N lies 1.04 Å sideways from a site of P, with 2 P at 1.62 Å. The two sites are 2.24 Å apart. The sheet bends by 0.6 Å across the cell. The N and the other N are 3.39 Å apart.", "largest_moments_μB": ["N 0.16", "N 0.15", "P 0.08", "P 0.08", "P 0.08", "P 0.08"], "Bader_charges_e": ["N -1.93", "N -1.93"], "one_electron_levels_in_the_gap_eV": {"HSE06": ["0.40: up, empty, 90% on P, 10% on N", "0.56: down, empty, 81% on P, 19% on N", "0.85: down, empty, 84% on P, 16% on N"], "r²SCAN+rVV10 with spin–orbit coupling": ["0.21: empty", "0.25: empty", "0.49: empty"]}, "charge_correction_eV": 0.55, "nearest_atoms": ["N 0.00 -1.45 -0.86", "N 0.00 1.45 0.90", "P 1.45 2.13 0.72", "P 1.45 -2.13 -0.67", "P -1.45 -2.13 -0.67", "P -1.45 2.13 0.72", "P 3.03 0.55 1.00", "P -3.03 0.55 1.00", "P -3.03 -0.55 -0.96", "P 3.03 -0.55 -0.96", "P 1.62 2.77 -1.42", "P -1.62 2.77 -1.42", "P 1.62 -2.78 1.46", "P -1.62 -2.78 1.46"]}, {"charge": 0, "method": "HSE06", "net_spin_μB": 2, "structure": "One N lies 0.94 Å sideways from a site of P, with 2 P at 1.63 Å. One N lies 0.94 Å sideways from a site of P, with 2 P at 1.63 Å. The two sites are 2.24 Å apart. The sheet bends by 0.2 Å across the cell. The N and the other N are 3.35 Å apart.", "largest_moments_μB": ["N 0.27", "N 0.27", "P 0.14", "P 0.14", "P 0.14", "P 0.14", "P 0.06"], "Bader_charges_e": ["N -1.91", "N -1.91"], "one_electron_levels_in_the_gap_eV": {"HSE06": ["0.21: up, filled, 91% on P, 9% on N", "0.88: down, empty, 78% on P, 22% on N", "1.09: down, empty, 81% on P, 19% on N"], "r²SCAN+rVV10 with spin–orbit coupling": ["0.10 (×2): filled", "0.57 (×2): empty"]}, "nearest_atoms": ["N 0.00 -1.35 -1.02", "N 0.00 1.35 0.97", "P 1.46 -2.07 -0.90", "P -1.46 -2.07 -0.90", "P -1.46 2.07 0.86", "P 1.46 2.07 0.86", "P -3.05 -0.47 -1.03", "P 3.05 -0.47 -1.03", "P 3.05 0.48 0.99", "P -3.05 0.48 0.99", "P 1.62 2.79 -1.26", "P 1.62 -2.78 1.22", "P -1.62 -2.78 1.22", "P -1.62 2.79 -1.26"]}, {"charge": -1, "method": "HSE06", "net_spin_μB": 1, "structure": "One N lies 0.10 Å outwards and 1.04 Å sideways from a site of P, with 2 P at 1.62 Å. One N lies 0.11 Å outwards and 1.04 Å sideways from a site of P, with 2 P at 1.62 Å. The two sites are 2.24 Å apart. The sheet bends by 0.3 Å across the cell. The N and the other N are 3.59 Å apart.", "largest_moments_μB": ["N 0.13", "N 0.12", "P 0.07", "P 0.07", "P 0.07", "P 0.07"], "Bader_charges_e": ["N -2.00", "N -2.00"], "one_electron_levels_in_the_gap_eV": {"HSE06": ["0.28: up, filled, 82% on P, 18% on N", "0.58: up, filled, 86% on P, 14% on N", "0.72: down, filled, 80% on P, 20% on N", "1.10: down, empty, 82% on P, 18% on N"], "r²SCAN+rVV10 with spin–orbit coupling": ["0.24: filled", "0.48: filled", "0.51: filled", "0.75: empty"]}, "charge_correction_eV": 0.61, "nearest_atoms": ["N 0.00 -1.45 -1.03", "N 0.00 1.45 1.09", "P 1.46 2.13 0.95", "P 1.46 -2.13 -0.88", "P -1.46 -2.13 -0.88", "P -1.46 2.13 0.95", "P 3.04 0.51 1.04", "P -3.04 0.50 1.04", "P 3.04 -0.50 -0.96", "P -3.04 -0.50 -0.96", "P -1.61 2.76 -1.21", "P 1.61 2.76 -1.21", "P 1.61 -2.77 1.28", "P -1.60 -2.77 1.28"]}, {"charge": -2, "method": "HSE06", "net_spin_μB": 0, "structure": "One N lies 0.09 Å outwards and 0.97 Å sideways from a site of P, with 2 P at 1.62 Å. One N lies 0.10 Å outwards and 0.97 Å sideways from a site of P, with 2 P at 1.62 Å. The two sites are 2.24 Å apart. The N and the other N are 3.55 Å apart.", "Bader_charges_e": ["N -2.04", "N -2.04"], "one_electron_levels_in_the_gap_eV": {"HSE06": ["0.08: filled, 100% on P", "0.13: filled, 95% on P, 5% on N", "0.68: filled, 79% on P, 21% on N", "0.92: filled, 82% on P, 18% on N"], "r²SCAN+rVV10 with spin–orbit coupling": ["0.03 (×2): filled", "0.54 (×2): filled", "0.74 (×2): filled"]}, "charge_correction_eV": 2.4, "nearest_atoms": ["N 0.00 -1.38 -1.08", "N 0.00 1.38 1.16", "P 1.45 -2.10 -1.00", "P -1.45 -2.10 -1.00", "P -1.45 2.10 1.08", "P 1.45 2.10 1.08", "P 3.06 0.47 1.05", "P -3.06 0.47 1.05", "P 3.06 -0.47 -0.97", "P -3.06 -0.47 -0.97", "P 1.60 2.77 -1.09", "P -1.60 2.77 -1.09", "P -1.60 -2.78 1.16", "P 1.60 -2.78 1.16"]}], "lowest_neutral_shapes_of_the_search": [{"method": "r²SCAN+rVV10, roughly, in the small cell", "above_the_lowest_eV": 0.0, "net_spin_μB": 2, "structure": "One N lies 0.95 Å sideways from a site of P, with 2 P at 1.63 Å. One N lies 0.95 Å sideways from a site of P, with 2 P at 1.63 Å. The two sites are 2.25 Å apart. The sheet bends by 0.1 Å across the cell. The N and the other N are 3.41 Å apart."}, {"method": "r²SCAN+rVV10, roughly, in the small cell", "above_the_lowest_eV": 0.22, "net_spin_μB": 0, "structure": "One N lies 0.11 Å outwards and 1.04 Å sideways from a site of P, with 2 P at 1.62 Å. One N lies 0.11 Å outwards and 1.04 Å sideways from a site of P, with 2 P at 1.62 Å. The two sites are 2.25 Å apart. The N and the other N are 3.66 Å apart."}, {"method": "r²SCAN+rVV10, roughly, in the small cell", "above_the_lowest_eV": 0.56, "net_spin_μB": 0, "structure": "One N lies 1.03 Å inwards and 0.85 Å sideways from a site of P, with 1 N at 1.48 Å and 2 P at 1.75 Å. From it, that site's other neighbours are 1 P at 2.72 Å. One N lies 1.05 Å inwards and 0.84 Å sideways from a site of P, with 1 N at 1.48 Å and 2 P at 1.75 Å. A site of P is empty, and around it P–P is 2.92 Å, against 3.29 Å in the perfect sheet. The two sites are 2.25 Å apart. The sheet bends by 0.2 Å across the cell. The N and the other N are 1.48 Å apart."}, {"method": "r²SCAN+rVV10, roughly, in the small cell", "above_the_lowest_eV": 0.84, "net_spin_μB": 0, "structure": "One N lies 0.49 Å inwards and 0.14 Å sideways from a site of P, with 1 N at 1.54 Å and 2 P at 1.77 Å. One N lies 0.48 Å inwards and 0.14 Å sideways from a site of P, with 1 N at 1.54 Å and 2 P at 1.77 Å. Around a taken site of P, P–P has closed from 3.29 to 2.72 Å. Around a taken site of P, P–P has closed from 3.29 to 2.72 Å. The two sites are 2.25 Å apart. The N and the other N are 1.55 Å apart."}], "run_times": ["r²SCAN+rVV10 single point in our DFT code (48 atoms): 12 s on 4 vCPUs (AMD EPYC).", "r²SCAN+rVV10 rough relaxations of the search, up to eight in turn, in our DFT code, 16 runs (48 atoms): 55 to 755 s each on 4 vCPUs (AMD EPYC 9755).", "relaxations with a learned potential, and not DFT (48 atoms): 6 s on one shared H100.", "r²SCAN+rVV10 single point in our DFT code, 6 runs (144 atoms): 41 to 258 s each on 16 vCPUs (AMD EPYC, AMD EPYC 9755).", "r²SCAN+rVV10 relaxation in our DFT code, 7 runs (144 atoms): 206 to 912 s each on 16 vCPUs (AMD EPYC 9755, Intel Xeon 6975P-C, Intel Xeon Platinum 8375C).", "HSE06 single point in our DFT code (144 atoms): 12 s on one H200.", "HSE06 relaxation in our DFT code, 7 runs (144 atoms): 24 to 38 s each on one H100.", "HSE06 search for a lower electronic state in our DFT code, 5 runs (144 atoms): 38 to 59 s each on one H100.", "screened hybrid single point in our DFT code (144 atoms): 36 s on one H200.", "screened hybrid single point with a search for a lower electronic state in our DFT code, 5 runs (144 atoms): 53 to 125 s each on one H100.", "rev-vdW-DF2 single point in our DFT code (144 atoms): 42 s on 16 vCPUs (AMD EPYC).", "rev-vdW-DF2 relaxation with a search for a lower electronic state in our DFT code, 5 runs (144 atoms): 244 to 623 s each on 16 vCPUs (AMD EPYC 9755).", "r²SCAN+rVV10 search for a lower electronic state in our DFT code, 4 runs (144 atoms): 298 to 613 s each on 16 vCPUs (AMD EPYC 9755).", "r²SCAN+rVV10 spin–orbit single point in our DFT code (144 atoms): 17 s on one H200.", "r²SCAN+rVV10 spin–orbit single point with a search for a lower electronic state in our DFT code, 4 runs (144 atoms): 13 to 59 s each on one H100."]}